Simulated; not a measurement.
{"formula": "Nd3TaO7", "space_group": "Cmcm", "property": "Bader charges", "method": {"name": "r²SCAN, with Bader's analysis of the density", "program": "our DFT code", "known_error": "In our tests on ten compounds of lanthanides with 4f in the core, our DFT code's charge on the lanthanide was 0.03 to 0.08 e higher than VASP's, and no other element's differed by more."}, "notes": ["Sites are numbered by element in the order of the structure's list, and are given only where an element's atoms differ by 0.05 e or more.", "A Bader charge is not an oxidation state: in a salt it's usually smaller, and in an alloy it also counts how the atoms share the space.", "Our own script averages the atoms' charges, and gives any maximum of the density on a bond between two like atoms of a non-metal or metalloid to those atoms.", "The values leave out spin–orbit coupling.", "The remaining notes are on the crystal's structure and ground state.", "A measured crystal that otherwise matches it is reported with a distortion to a lower symmetry, which the calculated one lacks.", "Nd is calculated as trivalent, with its 4f electrons held in the core, so their moment and levels are left out. Its PAW file is pslibrary's, regenerated with an added f projector that was set by agreement with VASP.", "The gap in r²SCAN is usually too narrow, but the 4f levels that are left out, above all Pr's and Tb's, can really lie inside a wide gap, and make the real one narrower still.", "With spin–orbit coupling a gap in r²SCAN is usually too narrow, so it needn't be nearer the real one than the gap without.", "The ground state's values with spin–orbit coupling are our DFT code's without it, plus the changes that VASP finds in r²SCAN, since our DFT code can't add it with our PAW files that hold 4f electrons in the core."], "caution": "The crystal's structure or ground state is in some doubt; see the notes after the results.", "structure": {"cell": {"a": 7.648, "b": 10.871, "c": 7.702}, "sites": [["Nd", "4a", 0, 0, 0], ["Nd", "8g", 0.2326, 0.2683, 0.25], ["Ta", "4b", 0, 0.5, 0], ["O", "4c", 0, 0.1346, 0.25], ["O", "4c", 0, 0.4433, 0.25], ["O", "4c", 0, 0.8704, 0.25], ["O", "16h", 0.1906, 0.3781, 0.5294]], "relaxed_in": "r²SCAN", "starting_structure": "a calculated one from the Materials Project"}, "values": {"mean_charges_e": {"Nd": 2.22, "Ta": 3.03, "O": -1.39}, "charges_of_unlike_sites_e": {"O1": -1.42, "O2": -1.36, "O3": -1.44, "O4": -1.37}, "mean_basin_volumes_Å3": {"Nd": 16.5, "Ta": 9.1, "O": 14.5}}, "ground_state": {"method": "r²SCAN", "program": "our DFT code", "energy_above_hull_meV_per_atom": 7, "magnetic_order_without_4f_moments": "none"}, "notes_on_the_results": {"notes": ["The remaining notes are on the crystal's structure and ground state.", "The crystal lies 7 meV per atom above another structure of this formula, in space group Pnma.", "The ground state's band edges weren't searched for again with spin–orbit coupling, so its gap with that may be too wide."]}, "run_times": {"this_property": ["Our DFT code, r²SCAN single point with Bader charges (22 atoms, 128 k-points): 73 s on 4 vCPUs (Intel Xeon)."]}}